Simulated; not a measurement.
{"formula": "CdF2·H2O", "space_group": "Cmc2_1", "property": "refractive index and optical absorption", "method": {"name": "r²SCAN+rVV10 by independent particles, moved to HSE06's gap, without excitons, local fields, phonons or spin–orbit coupling", "program": "dft", "known_error": "In our tests on 54 crystals with direct gaps over 1.2 eV, it missed the refractive index measured below the gap by 3% on average, while Abbe numbers were about a quarter too high, and absorption near the edge was often only half the measured."}, "notes": ["Local fields would lower the index and the absorption most for light polarised perpendicular to its layers. In our tests on four layered semiconductors, that index less the one within the layers was 0.2 to 0.6 too high, so a large birefringence may be half the real one, and a small one many times too small or of the wrong sign.", "The remaining notes are on the crystal's structure and ground state.", "The gap in r²SCAN+rVV10 is typically 20 to 30% too narrow, by our tests."], "structure": {"cell": {"a": 7.418, "b": 5.392, "c": 5.383}, "sites": [["Cd", "4a", 0, 0.2006, 0], ["O", "4a", 0, 0.3906, 0.3893], ["H", "8b", 0.1032, 0.3165, 0.4795], ["F", "8b", 0.1811, 0.1006, 0.668]], "relaxed_in": "r²SCAN+rVV10", "starting_structure": "a calculated one from the Alexandria database"}, "values": {"refractive_index_at_long_wavelengths": 1.61, "electronic_permittivity": 2.6, "refractive_index_at_589_nm": 1.62, "refractive_index_at_589_nm_by_polarisation": {"along a": 1.61, "along b": 1.64, "along c": 1.63}, "birefringence_at_long_wavelengths": 0.027, "birefringence_at_589_nm": 0.03, "abbe_number": 67, "onset_of_direct_absorption_at_1_per_μm_eV": 5.9, "onset_above_band_gap_eV": 0.56, "onset_of_direct_absorption_at_10_per_μm_eV": 6.59, "direct_absorption_at_589_nm_per_μm": 0, "efficiency_of_an_ideal_solar_cell_0.5_μm_thick_by_direct_absorption_percent": 0.0}, "ground_state": {"method": "r²SCAN+rVV10", "program": "dft", "energy_above_hull_meV_per_atom": 52, "magnetic_order": "none"}, "notes_on_the_results": {"notes": ["Every transition is moved up by 1.37 eV, which makes the least direct gap 5.55 eV, as in HSE06. The band gap in HSE06 is 5.34 eV, and without phonons nothing is absorbed between the two.", "The transition across r²SCAN+rVV10's least direct gap, at Γ, is weak: its Kane energy 2|p|²/m is 0.02 eV, as a mean over polarisations (0.00 along a, 0.00 along b and 0.07 along c). The first transition at that point whose mean Kane energy is 1 eV or more lies 0.35 eV higher.", "Direct absorption that is under 1 per μm, but can still matter in a thick piece, begins at the least direct gap of 5.55 eV.", "Some polarisation reaches 1 per μm at 5.82 eV, and at 5.97 eV all of them do, a spread of 0.15 eV. By axis, it is first reached at 5.82 eV along a, 5.97 eV along b and 5.90 eV along c.", "Up to 13 eV, the mean ε₂, smoothed by 0.1 eV, has peaks of 1.4 at 9.3 eV and 2.2 at 11.9 eV.", "The onsets share the error of HSE06's gap. In our tests on crystals other than halides to which it gave 4 to 6 eV, HSE06 missed 14 measured band gaps by 0.4 eV on average, nearly always too narrow, and 28 edges of absorption by as much, either way."]}, "run_times": {"this_property": ["HSE06 single point with band energies (12 atoms, 48 k-points, bands at 2 k-points): 12 s on 16 vCPUs (Intel Xeon).", "r²SCAN+rVV10 single point with independent-particle optics (12 atoms, 144 k-points, 36-point k-mesh for the optics, 71 bands, k·p interpolation between the k-points): 42 s on 4 vCPUs (Intel Xeon).", "r²SCAN+rVV10 single point with independent-particle optics (12 atoms, 144 k-points, 1 k-point for the optics, 19 empty bands): 22 s on 4 vCPUs (Intel Xeon).", "Together these used 7.5 vCPU-minutes."]}}